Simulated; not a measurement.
{"material": "NiSi₂ on CdS(000-1)", "family": "semiconductors under one contact", "design": {"semiconductor": "CdS", "face": "(000-1)", "contact": "NiSi2"}, "name": "NiSi₂ on CdS(000-1)", "semiconductor": "CdS", "semiconductor_face": "(000-1)", "contact": "NiSi2", "contact_structure": "fluorite type", "contact_space_group": "Fm-3m", "spin": "none, so any magnetic order is left out", "terminating_element": null, "segregated_element": null, "method": "Periodic cells of alternating semiconductor and contact, each with two interfaces and its own orientation of the contact, which takes the strain. The learned potential PET-MAD chose each cell's endings and arrangement. Our DFT code then relaxed all but the semiconductor's middle in r²SCAN (PAW, 480 eV). A barrier joins r²SCAN's Fermi level to the bulk's HSE06 band edges through the electrostatic potential in that middle, with spin–orbit coupling in the valence edge. It is the named face's, and the interface energy is the mean of that face's and the opposite one's. The interface energy is against the bulk semiconductor and the strained contact, whose strain energy is the learned potential's, at the chemical potentials given, which are in the middle of any range that is left free, and against the pure element for any added atoms. That with no reservoir has each cell at the potentials that favour it least, of those that the two crystals allow. A relaxation has settled once its forces are under 0.12 eV/Å and the next step promises under 0.03 eV, or once they are under 0.35 eV/Å and two steps have gained under 0.03 eV.", "check_against_measurements": {"summary": "The calculated electron barriers were compared with 84 published values, for cleanly laid metals and a few silicides on 16 semiconductors, and their difference between two semiconductors under one contact was 0.42 eV off (root mean square), or 0.38 eV without two partly finished cases. Diamond, SiC, GaN and ZnO were then set aside, as their barriers had been 0.6 to 1.2 eV off in separate checks of changing the contact, and on the other eleven it was 0.30 eV off, against 0.58 eV for predicting none, with barriers that were 0.16 eV too low on average, and nearly 0.4 eV on ZnS, ZnTe and CdTe. The difference between two contacts on one III–V crystal was worse than predicting none, and so was that between two nitrides or other such compounds on Si or Ge. On Ge, counting a later comparison, six of the seven contacts that were calculated under 0.35 eV measure 0.49 to 0.60. The ordered alloys, InAs, GaSb, AlSb, AlP, BP, BAs, BeTe, CdSe, the polar faces of CdS, compound contacts on any of these but Si and Ge, hole barriers, interface energies and the effect of changing the face are unchecked.", "properties": {"electron barrier": {"bar": "missed, with an error in a change of 0.42 eV, against a bar of 0.40 and 1.50 for predicting no change, once two partly finished cases are counted", "least_change_taken_as_resolved": "0.45 eV"}}, "failed": {"a barrier's change between two contacts on one III–V crystal": "an error in a change of 0.22 eV, against a bar of 0.40 and 0.17 for predicting no change", "a barrier's change between two nitrides or other such compounds on Si or Ge": "an error in a change of 0.36 eV, against a bar of 0.40 and 0.26 for predicting no change"}}, "notes": ["on this polar face the barrier is rough, as the potential's slope in the semiconductor's middle is followed in a straight line to the face", "every interface is clean and at 0 K; the search lets the outer 3 to 4 Å of each crystal mix, which for a reactive metal can take up most or all of the contact, as that may be only 11 Å thick", "the search is short and can miss the lowest arrangement, and the barriers have no image lowering or band bending", "the k-mesh is shifted to leave out the zone's centre, so states at a band's very edge aren't sampled; a negative barrier means that the Fermi level lies in the band, and its size is rough", "VASP supplied the band edges' small steps from the k-mesh to the true extrema, and the spin–orbit shift", "the search could add or remove outer atoms, so the element that meets the contact needn't be the one that usually ends this face"], "caution": "Some of these results are doubtful; see the notes after them.", "electron_barrier_eV": 0.89, "hole_barrier_eV": 1.27, "hse06_band_gap_eV": 2.16, "interface_energy_J_per_m2": 0.79, "interface_energy_with_no_reservoir_J_per_m2": 1.57, "values_are": "means over the cells", "cells_without_a_result": 0, "barrier_standard_error_eV": 0.26, "barrier_standard_error_is": "from these cells' scatter", "chemical_potentials_against_the_elements_eV": {"Cd": -0.81, "S": -0.81, "Ni": -0.53, "Si": -0.26}, "cells": [{"contact_face": "(311)", "contact_strains_percent": [-0.9, -5.2], "area_angstrom2": 90.4, "formula": "Cd42Ni33S49Si55", "electron_barrier_eV": 0.68, "hole_barrier_eV": 1.48, "interface_energy_J_per_m2": 0.8, "rough_electron_barrier_at_the_opposite_face_eV": 0.51, "k_mesh": [4, 4, 1], "largest_force_eV_per_angstrom": 0.099, "relaxation_settled": true, "thickest_mixed_layer_angstrom": 0.0, "contact_atoms": 88, "contact_atoms_over_3.6_angstrom_from_the_semiconductors": 57, "structure_from_the_learned_potential": {"lattice_angstrom": [[-4.17, 7.223, 0.0], [-8.341, -7.223, 0.0], [-0.006, -3.984, 38.132]], "species": ["Si", "Si", "Si", "Si", "Si", "Si", "Si", "Si", "Ni", "Ni", "Ni", "Ni", "Si", "Si", "Si", "Si", "Si", "Si", "Si", "Si", "Ni", "Ni", "Ni", "Ni", "S", "S", "S", "S", "S", "S", "S", "Cd", "Cd", "Cd", "Cd", "Cd", "Cd", "S", "S", "S", "S", "S", "S", "Cd", "Cd", "Cd", "Cd", "Cd", "Cd", "S", "S", "S", "S", "S", "S", "Cd", "Cd", "Cd", "Cd", "Cd", "Cd", "S", "S", "S", "S", "S", "S", "Cd", "Cd", "Cd", "Cd", "Cd", "Cd", "S", "S", "S", "S", "S", "S", "Cd", "Cd", "Cd", "Cd", "Cd", "Cd", "S", "S", "S", "S", "S", "S", "Cd", "Cd", "Cd", "Cd", "Cd", "Cd", "S", "S", "S", "S", "S", "S", "Cd", "Cd", "Cd", "Cd", "Cd", "S", "S", "S", "S", "S", "S", "Cd", "Ni", "Ni", "Si", "Si", "Si", "Ni", "Ni", "Ni", "Si", "Si", "Si", "Si", "Ni", "Ni", "Ni", "Ni", "Si", "Si", "Si", "Si", "Si", "Si", "Si", "Si", "Ni", "Ni", "Ni", "Ni", "Si", "Si", "Si", "Si", "Si", "Si", "Si", "Si", "Ni", "Ni", "Ni", "Ni", "Si", "Si", "Si", "Si", "Si", "Si", "Si", "Si", "Ni", "Ni", "Ni", "Ni", "Si", "Si", "Si", "Si", "Si", "Si", "Si", "Si", "Ni", "Ni", "Ni", "Ni"], "cartesian_positions_angstrom": [[-7.625, 0.422, -15.348], [-8.663, -3.165, -15.322], [-1.376, 0.503, -15.31], [-6.597, 4.108, -15.26], [-5.479, 1.791, -14.576], [-6.502, -1.898, -14.562], [-4.473, 5.396, -14.514], [-7.573, -5.485, -14.494], [-7.616, 2.343, -14.206], [-8.619, -1.245, -14.104], [-2.439, -1.099, -14.109], [-9.686, -4.781, -14.07], [-10.705, -0.536, -13.668], [-5.492, -4.205, -13.676], [-4.509, -0.439, -13.632], [-3.436, 3.151, -13.619], [-7.429, 4.295, -12.849], [-7.904, 0.486, -12.734], [-8.988, -3.047, -12.626], [-1.822, 0.638, -12.624], [-5.485, -2.218, -12.572], [-4.712, 1.594, -12.528], [-10.834, 1.451, -12.481], [-3.662, 5.16, -12.482], [-6.018, -0.155, -11.693], [-7.06, -3.62, -11.555], [-5.696, 3.719, -11.561], [-12.476, 0.028, -11.537], [-9.008, 1.142, -11.072], [-10.293, -2.464, -11.056], [-3.1, 1.23, -11.018], [-6.267, 3.563, -9.019], [-4.158, 7.15, -8.887], [-8.397, -0.003, -8.85], [-4.118, 0.002, -8.876], [-2.107, 3.518, -8.833], [-6.342, -3.612, -8.88], [-4.19, -2.438, -8.191], [-6.24, 1.183, -8.105], [-4.209, 4.765, -8.066], [-8.368, -2.376, -8.037], [-10.502, 1.23, -8.034], [-2.006, 1.168, -7.981], [-10.426, 1.204, -5.5], [-4.17, -2.408, -5.5], [-8.341, -2.408, -5.5], [-6.256, 1.204, -5.5], [-4.17, 4.816, -5.5], [-2.085, 1.204, -5.5], [-8.341, 0.0, -4.666], [-6.256, 3.612, -4.666], [-6.256, -3.612, -4.666], [-4.17, 0.0, -4.666], [-2.085, 3.612, -4.666], [0.0, 0.0, -4.666], [-8.341, 0.0, -2.112], [-6.256, 3.612, -2.112], [-6.256, -3.612, -2.112], [-4.17, 0.0, -2.112], [-2.085, 3.612, -2.112], [0.0, 0.0, -2.112], [-10.426, 1.204, -1.277], [-4.17, -2.408, -1.277], [-8.341, -2.408, -1.277], [-6.256, 1.204, -1.277], [-4.17, 4.816, -1.277], [-2.085, 1.204, -1.277], [-10.426, 1.204, 1.277], [-4.17, -2.408, 1.277], [-8.341, -2.408, 1.277], [-6.256, 1.204, 1.277], [-4.17, 4.816, 1.277], [-2.085, 1.204, 1.277], [-8.341, 0.0, 2.112], [-6.256, 3.612, 2.112], [-6.256, -3.612, 2.112], [-4.17, 0.0, 2.112], [-2.085, 3.612, 2.112], [0.0, 0.0, 2.112], [-8.341, 0.0, 4.666], [-6.256, 3.612, 4.666], [-6.256, -3.612, 4.666], [-4.17, 0.0, 4.666], [-2.085, 3.612, 4.666], [0.0, 0.0, 4.666], [-10.426, 1.204, 5.5], [-4.17, -2.408, 5.5], [-8.341, -2.408, 5.5], [-6.256, 1.204, 5.5], [-4.17, 4.816, 5.5], [-2.085, 1.204, 5.5], [-10.277, 1.12, 8.031], [-4.205, 4.78, 8.039], [-6.404, 1.169, 8.053], [-2.07, 1.194, 8.045], [-4.171, -2.449, 8.052], [-8.333, -2.249, 8.061], [-4.211, 0.001, 8.772], [-6.29, -3.646, 8.789], [-12.468, -0.013, 8.803], [-10.42, -3.603, 8.816], [-6.259, 3.603, 8.997], [-8.331, 0.011, 9.096], [-4.182, -0.16, 11.244], [-6.376, -3.698, 11.276], [-12.306, 0.074, 11.293], [-2.11, 3.483, 11.311], [-6.33, 3.66, 11.526], [-2.038, 1.044, 11.976], [-8.436, -2.401, 12.135], [-4.327, -2.464, 12.314], [-10.246, 1.175, 12.264], [-4.094, 4.906, 12.316], [-5.822, 1.403, 12.677], [-6.84, -1.641, 13.932], [-9.449, -2.731, 14.138], [-2.308, 0.906, 14.139], [-10.715, 1.414, 14.342], [-4.446, 1.439, 14.402], [-3.401, 5.026, 14.42], [-4.468, -2.518, 14.569], [-6.528, 2.031, 15.078], [-8.57, -5.158, 15.127], [-2.385, 2.881, 15.174], [-9.592, -0.803, 15.264], [-3.373, -0.746, 15.23], [-8.704, 2.566, 15.234], [-11.723, -0.223, 15.682], [-6.553, -3.841, 15.742], [-4.53, 3.422, 15.717], [-5.502, -0.231, 15.764], [-6.788, 4.183, 15.894], [-7.679, 0.341, 16.06], [-1.389, 0.379, 16.111], [-8.65, -3.088, 16.193], [-4.463, 5.354, 16.879], [-6.485, -1.905, 16.929], [-5.426, 1.7, 17.04], [-7.524, -5.516, 17.083], [-7.592, 2.351, 17.408], [-8.638, -1.213, 17.496], [-2.376, -1.203, 17.418], [-9.686, -4.823, 17.408], [-3.474, 3.086, 17.731], [-4.493, -0.541, 17.781], [-10.768, -0.55, 17.758], [-5.525, -4.171, 17.771], [-3.37, -2.897, 18.564], [-8.585, 0.728, 18.652], [-2.341, 0.737, 18.619], [-9.656, -2.895, 18.634], [-10.699, 1.392, 19.099], [-3.431, 5.02, 19.011], [-5.488, -2.227, 19.039], [-4.438, 1.411, 19.078], [-6.574, 2.079, 19.46], [-7.601, -1.547, 19.49], [-5.544, 5.69, 19.457], [-8.668, -5.162, 19.47], [-6.509, -3.871, 20.291], [-11.739, -0.28, 20.284], [-5.459, -0.263, 20.263], [-4.436, 3.372, 20.278], [-1.34, 0.409, 20.697], [-6.557, 4.041, 20.677], [-8.642, -3.224, 20.68], [-7.564, 0.413, 20.722], [-9.69, 1.068, 21.149], [-10.753, -2.535, 21.112], [-4.492, -2.513, 21.133], [-3.447, 1.102, 21.141], [-9.645, -4.881, 22.002], [-2.352, -1.241, 22.01], [-8.596, -1.275, 21.938], [-7.543, 2.379, 21.953], [-4.483, -0.537, 22.319], [-5.503, -4.19, 22.337], [-3.435, 3.053, 22.328], [-10.723, -0.605, 22.32]]}, "structure_relaxed_in_r2scan": {"lattice_angstrom": [[-4.17, 7.223, 0.0], [-8.341, -7.223, 0.0], [-0.013, -3.992, 38.121]], "species": ["Si", "Si", "Si", "Si", "Si", "Si", "Si", "Si", "Ni", "Ni", "Ni", "Ni", "Si", "Si", "Si", "Si", "Si", "Si", "Si", "Si", "Ni", "Ni", "Ni", "Ni", "S", "S", "S", "S", "S", "S", "S", "Cd", "Cd", "Cd", "Cd", "Cd", "Cd", "S", "S", "S", "S", "S", "S", "Cd", "Cd", "Cd", "Cd", "Cd", "Cd", "S", "S", "S", "S", "S", "S", "Cd", "Cd", "Cd", "Cd", "Cd", "Cd", "S", "S", "S", "S", "S", "S", "Cd", "Cd", "Cd", "Cd", "Cd", "Cd", "S", "S", "S", "S", "S", "S", "Cd", "Cd", "Cd", "Cd", "Cd", "Cd", "S", "S", "S", "S", "S", "S", "Cd", "Cd", "Cd", "Cd", "Cd", "Cd", "S", "S", "S", "S", "S", "S", "Cd", "Cd", "Cd", "Cd", "Cd", "S", "S", "S", "S", "S", "S", "Cd", "Ni", "Ni", "Si", "Si", "Si", "Ni", "Ni", "Ni", "Si", "Si", "Si", "Si", "Ni", "Ni", "Ni", "Ni", "Si", "Si", "Si", "Si", "Si", "Si", "Si", "Si", "Ni", "Ni", "Ni", "Ni", "Si", "Si", "Si", "Si", "Si", "Si", "Si", "Si", "Ni", "Ni", "Ni", "Ni", "Si", "Si", "Si", "Si", "Si", "Si", "Si", "Si", "Ni", "Ni", "Ni", "Ni", "Si", "Si", "Si", "Si", "Si", "Si", "Si", "Si", "Ni", "Ni", "Ni", "Ni"], "cartesian_positions_angstrom": [[-7.642, 0.431, -15.347], [-8.674, -3.156, -15.318], [-1.389, 0.509, -15.306], [-6.604, 4.122, -15.234], [-5.488, 1.794, -14.562], [-6.498, -1.898, -14.554], [-4.489, 5.394, -14.512], [-7.574, -5.484, -14.484], [-7.621, 2.352, -14.204], [-8.625, -1.243, -14.095], [-2.445, -1.088, -14.104], [-9.689, -4.777, -14.07], [-10.723, -0.546, -13.646], [-5.496, -4.2, -13.674], [-4.515, -0.427, -13.621], [-3.452, 3.148, -13.629], [-7.43, 4.296, -12.835], [-7.898, 0.487, -12.733], [-8.99, -3.046, -12.628], [-1.822, 0.644, -12.636], [-5.498, -2.219, -12.572], [-4.723, 1.615, -12.503], [-10.837, 1.444, -12.476], [-3.698, 5.142, -12.464], [-6.011, -0.142, -11.684], [-7.082, -3.644, -11.552], [-5.656, 3.741, -11.558], [-12.477, 0.03, -11.54], [-9.006, 1.15, -11.07], [-10.298, -2.449, -11.063], [-3.096, 1.245, -11.021], [-6.254, 3.555, -9.031], [-4.148, 7.14, -8.902], [-8.387, -0.019, -8.868], [-4.113, -0.018, -8.927], [-2.104, 3.486, -8.872], [-6.333, -3.62, -8.906], [-4.181, -2.446, -8.181], [-6.228, 1.172, -8.096], [-4.192, 4.752, -8.056], [-8.362, -2.391, -8.033], [-10.491, 1.223, -8.024], [-2.005, 1.147, -7.971], [-10.426, 1.204, -5.5], [-4.17, -2.408, -5.5], [-8.341, -2.408, -5.5], [-6.256, 1.204, -5.5], [-4.17, 4.816, -5.5], [-2.085, 1.204, -5.5], [-8.341, 0.0, -4.666], [-6.256, 3.612, -4.666], [-6.256, -3.612, -4.666], [-4.17, 0.0, -4.666], [-2.085, 3.612, -4.666], [0.0, 0.0, -4.666], [-8.341, 0.0, -2.112], [-6.256, 3.612, -2.112], [-6.256, -3.612, -2.112], [-4.17, 0.0, -2.112], [-2.085, 3.612, -2.112], [0.0, 0.0, -2.112], [-10.426, 1.204, -1.277], [-4.17, -2.408, -1.277], [-8.341, -2.408, -1.277], [-6.256, 1.204, -1.277], [-4.17, 4.816, -1.277], [-2.085, 1.204, -1.277], [-10.426, 1.204, 1.277], [-4.17, -2.408, 1.277], [-8.341, -2.408, 1.277], [-6.256, 1.204, 1.277], [-4.17, 4.816, 1.277], [-2.085, 1.204, 1.277], [-8.341, 0.0, 2.112], [-6.256, 3.612, 2.112], [-6.256, -3.612, 2.112], [-4.17, 0.0, 2.112], [-2.085, 3.612, 2.112], [0.0, 0.0, 2.112], [-8.341, 0.0, 4.666], [-6.256, 3.612, 4.666], [-6.256, -3.612, 4.666], [-4.17, 0.0, 4.666], [-2.085, 3.612, 4.666], [0.0, 0.0, 4.666], [-10.426, 1.204, 5.5], [-4.17, -2.408, 5.5], [-8.341, -2.408, 5.5], [-6.256, 1.204, 5.5], [-4.17, 4.816, 5.5], [-2.085, 1.204, 5.5], [-10.291, 1.119, 8.034], [-4.212, 4.786, 8.042], [-6.412, 1.18, 8.054], [-2.073, 1.194, 8.05], [-4.182, -2.45, 8.056], [-8.343, -2.255, 8.067], [-4.228, 0.004, 8.765], [-6.301, -3.653, 8.778], [-12.474, -0.013, 8.819], [-10.433, -3.604, 8.799], [-6.268, 3.606, 9.001], [-8.338, 0.014, 9.092], [-4.2, -0.17, 11.248], [-6.426, -3.724, 11.275], [-12.311, 0.069, 11.327], [-2.116, 3.506, 11.311], [-6.326, 3.659, 11.55], [-2.069, 1.047, 11.935], [-8.441, -2.387, 12.094], [-4.364, -2.478, 12.271], [-10.221, 1.161, 12.285], [-4.108, 4.906, 12.328], [-5.859, 1.416, 12.75], [-6.83, -1.601, 13.923], [-9.404, -2.767, 14.19], [-2.266, 0.88, 14.11], [-10.698, 1.421, 14.362], [-4.415, 1.423, 14.444], [-3.378, 5.017, 14.43], [-4.396, -2.551, 14.527], [-6.516, 2.029, 15.1], [-8.56, -5.16, 15.129], [-2.374, 2.864, 15.139], [-9.569, -0.828, 15.273], [-3.353, -0.755, 15.227], [-8.7, 2.588, 15.289], [-11.692, -0.226, 15.688], [-6.546, -3.853, 15.761], [-4.482, 3.422, 15.743], [-5.472, -0.217, 15.797], [-6.737, 4.188, 15.912], [-7.663, 0.333, 16.059], [-1.366, 0.374, 16.111], [-8.622, -3.09, 16.229], [-4.447, 5.364, 16.88], [-6.48, -1.9, 16.946], [-5.407, 1.709, 17.047], [-7.515, -5.516, 17.078], [-7.563, 2.348, 17.408], [-8.624, -1.202, 17.508], [-2.359, -1.198, 17.412], [-9.68, -4.821, 17.404], [-3.463, 3.076, 17.75], [-4.479, -0.547, 17.8], [-10.754, -0.542, 17.773], [-5.515, -4.181, 17.77], [-3.354, -2.894, 18.556], [-8.573, 0.733, 18.664], [-2.333, 0.742, 18.61], [-9.657, -2.89, 18.629], [-10.698, 1.395, 19.102], [-3.437, 5.024, 19.009], [-5.482, -2.238, 19.039], [-4.436, 1.407, 19.084], [-6.574, 2.076, 19.475], [-7.599, -1.544, 19.507], [-5.551, 5.693, 19.459], [-8.673, -5.163, 19.464], [-6.52, -3.869, 20.288], [-11.747, -0.273, 20.276], [-5.462, -0.266, 20.263], [-4.443, 3.37, 20.273], [-1.349, 0.413, 20.692], [-6.565, 4.046, 20.675], [-8.658, -3.232, 20.671], [-7.569, 0.413, 20.737], [-9.698, 1.072, 21.163], [-10.766, -2.536, 21.118], [-4.507, -2.52, 21.144], [-3.462, 1.099, 21.156], [-9.66, -4.881, 22.009], [-2.363, -1.236, 22.009], [-8.616, -1.28, 21.941], [-7.559, 2.386, 21.97], [-4.498, -0.546, 22.307], [-5.529, -4.188, 22.333], [-3.455, 3.048, 22.324], [-10.751, -0.607, 22.306]]}}, {"contact_face": "(311)", "contact_strains_percent": [-0.9, -5.2], "area_angstrom2": 90.4, "formula": "Cd41Ni33S49Si56", "electron_barrier_eV": 0.34, "hole_barrier_eV": 1.82, "interface_energy_J_per_m2": 0.84, "rough_electron_barrier_at_the_opposite_face_eV": 0.62, "k_mesh": [4, 2, 1], "largest_force_eV_per_angstrom": 0.06, "relaxation_settled": true, "thickest_mixed_layer_angstrom": 0.0, "contact_atoms": 89, "contact_atoms_over_3.6_angstrom_from_the_semiconductors": 60, "structure_from_the_learned_potential": {"lattice_angstrom": [[6.256, 3.612, 0.0], [-6.256, 10.835, 0.0], [-1.723, 4.897, 38.034]], "species": ["Si", "Si", "Si", "Si", "Si", "Si", "Si", "Si", "Ni", "Ni", "Ni", "Ni", "Si", "Si", "Si", "Si", "Si", "Si", "Si", "Si", "Ni", "Ni", "Ni", "Ni", "Ni", "S", "S", "S", "S", "S", "S", "S", "Cd", "Cd", "Cd", "Cd", "Cd", "Cd", "S", "S", "S", "S", "S", "S", "Cd", "Cd", "Cd", "Cd", "Cd", "Cd", "S", "S", "S", "S", "S", "S", "Cd", "Cd", "Cd", "Cd", "Cd", "Cd", "S", "S", "S", "S", "S", "S", "Cd", "Cd", "Cd", "Cd", "Cd", "Cd", "S", "S", "S", "S", "S", "S", "Cd", "Cd", "Cd", "Cd", "Cd", "Cd", "S", "S", "S", "S", "S", "S", "Cd", "Cd", "Cd", "Cd", "Cd", "Cd", "S", "S", "S", "S", "S", "S", "Cd", "Cd", "Cd", "Cd", "Cd", "S", "S", "S", "S", "S", "S", "Ni", "Ni", "Ni", "Ni", "Si", "Si", "Si", "Si", "Si", "Si", "Si", "Si", "Ni", "Ni", "Ni", "Ni", "Si", "Si", "Si", "Si", "Si", "Si", "Si", "Si", "Ni", "Ni", "Ni", "Ni", "Si", "Si", "Si", "Si", "Si", "Si", "Si", "Si", "Ni", "Ni", "Ni", "Ni", "Si", "Si", "Si", "Si", "Si", "Si", "Si", "Si", "Ni", "Ni", "Ni", "Ni", "Si", "Si", "Si", "Si", "Si", "Si", "Si", "Si", "Ni", "Ni", "Ni", "Ni"], "cartesian_positions_angstrom": [[0.241, 4.98, -15.459], [-4.49, 9.442, -15.442], [-1.381, 11.221, -15.385], [3.367, 6.727, -15.333], [-2.173, 5.466, -14.509], [-3.767, 11.769, -14.417], [0.936, 7.309, -14.436], [-0.651, 13.597, -14.384], [-0.963, 3.59, -14.233], [0.567, 11.588, -14.223], [2.051, 5.318, -14.144], [-2.695, 9.787, -14.098], [-1.586, 7.846, -13.769], [0.062, 1.656, -13.738], [1.672, 9.672, -13.678], [3.116, 3.389, -13.645], [-0.877, 10.387, -12.842], [3.884, 5.982, -12.818], [0.445, 4.632, -12.648], [-4.307, 9.033, -12.565], [4.962, 3.963, -12.499], [0.261, 8.269, -12.518], [1.924, 1.869, -12.484], [-2.634, 6.246, -12.49], [-0.381, 12.558, -12.286], [-0.484, 6.341, -11.554], [3.174, 7.463, -11.407], [-5.31, 10.724, -11.411], [-2.322, 13.125, -11.385], [-3.408, 7.818, -11.089], [0.805, 3.258, -11.066], [-0.369, 9.806, -10.859], [4.197, 7.251, -9.056], [2.16, 3.636, -8.896], [-2.046, 10.701, -8.87], [-6.173, 10.858, -8.839], [1.943, 10.782, -8.786], [-0.042, 7.158, -8.858], [4.226, 4.851, -8.138], [-4.066, 12.031, -8.079], [2.045, 8.372, -8.072], [-0.062, 12.082, -8.04], [-0.015, 4.766, -8.036], [-2.118, 8.329, -7.995], [0.0, 12.039, -5.5], [-4.17, 12.039, -5.5], [2.085, 8.427, -5.5], [-2.085, 8.427, -5.5], [4.17, 4.816, -5.5], [0.0, 4.816, -5.5], [2.085, 10.835, -4.666], [-2.085, 10.835, -4.666], [4.17, 7.223, -4.666], [0.0, 7.223, -4.666], [0.0, 0.0, -4.666], [2.085, 3.612, -4.666], [2.085, 10.835, -2.112], [-2.085, 10.835, -2.112], [4.17, 7.223, -2.112], [0.0, 7.223, -2.112], [0.0, 0.0, -2.112], [2.085, 3.612, -2.112], [0.0, 12.039, -1.277], [-4.17, 12.039, -1.277], [2.085, 8.427, -1.277], [-2.085, 8.427, -1.277], [4.17, 4.816, -1.277], [0.0, 4.816, -1.277], [0.0, 12.039, 1.277], [-4.17, 12.039, 1.277], [2.085, 8.427, 1.277], [-2.085, 8.427, 1.277], [4.17, 4.816, 1.277], [0.0, 4.816, 1.277], [2.085, 10.835, 2.112], [-2.085, 10.835, 2.112], [4.17, 7.223, 2.112], [0.0, 7.223, 2.112], [0.0, 0.0, 2.112], [2.085, 3.612, 2.112], [2.085, 10.835, 4.666], [-2.085, 10.835, 4.666], [4.17, 7.223, 4.666], [0.0, 7.223, 4.666], [0.0, 0.0, 4.666], [2.085, 3.612, 4.666], [0.0, 12.039, 5.5], [-4.17, 12.039, 5.5], [2.085, 8.427, 5.5], [-2.085, 8.427, 5.5], [4.17, 4.816, 5.5], [0.0, 4.816, 5.5], [2.183, 8.595, 8.02], [0.113, 11.862, 8.034], [-2.267, 8.352, 8.041], [-4.163, 12.004, 8.039], [-0.084, 4.798, 8.047], [4.138, 4.928, 8.048], [-0.054, 14.375, 8.628], [0.024, 7.275, 8.675], [2.056, 3.626, 8.753], [-2.085, 10.776, 8.853], [2.082, 10.811, 9.141], [4.154, 7.272, 9.189], [0.637, 7.486, 11.003], [6.019, 3.519, 11.089], [2.15, 3.572, 11.258], [-2.339, 10.622, 11.32], [-1.949, 3.745, 11.77], [1.804, 1.171, 11.872], [4.135, 4.734, 12.195], [0.423, 5.256, 12.206], [-0.5, 12.114, 12.324], [0.871, 9.208, 12.732], [-2.742, 8.657, 12.946], [2.671, 9.724, 13.962], [-0.581, 8.022, 14.005], [4.365, 3.466, 13.975], [1.439, 1.224, 14.017], [0.595, 5.9, 14.299], [3.85, 7.741, 14.302], [-3.689, 10.048, 14.392], [-0.779, 12.284, 14.42], [1.373, 8.307, 15.12], [-1.713, 6.459, 15.179], [3.118, 2.014, 15.202], [6.197, 3.752, 15.233], [2.466, 6.38, 15.565], [-0.567, 4.506, 15.675], [-2.045, 10.901, 15.719], [1.036, 12.642, 15.734], [0.638, 2.528, 15.751], [3.689, 4.432, 15.863], [2.143, 10.695, 15.944], [-0.985, 8.916, 16.02], [4.387, 6.713, 16.822], [1.304, 4.909, 16.868], [-3.338, 9.435, 16.904], [-0.199, 11.217, 16.951], [5.558, 4.781, 17.25], [2.467, 2.981, 17.257], [-2.241, 7.443, 17.283], [0.921, 9.244, 17.287], [2.015, 7.271, 17.637], [-1.103, 5.474, 17.655], [0.457, 13.654, 17.666], [-2.655, 11.857, 17.66], [1.18, 1.563, 18.492], [4.314, 3.364, 18.538], [-0.374, 7.849, 18.521], [2.753, 9.652, 18.547], [-3.931, 10.428, 18.942], [-0.8, 12.234, 18.963], [0.746, 5.892, 18.97], [3.863, 7.687, 18.946], [5.012, 5.738, 19.286], [1.889, 3.933, 19.284], [-2.802, 8.44, 19.31], [0.345, 10.257, 19.31], [-2.07, 10.816, 20.213], [1.062, 12.615, 20.226], [2.601, 6.293, 20.241], [-0.53, 4.477, 20.218], [-0.924, 8.837, 20.54], [2.189, 10.645, 20.594], [3.739, 4.33, 20.577], [0.624, 2.508, 20.543], [-4.501, 11.393, 20.979], [-1.369, 13.215, 20.983], [0.19, 6.872, 21.012], [3.303, 8.67, 21.0], [0.91, 9.246, 21.906], [-2.196, 7.443, 21.876], [5.615, 4.712, 21.868], [2.444, 2.936, 21.89], [2.036, 7.264, 22.29], [-1.098, 5.448, 22.24], [0.49, 13.578, 22.226], [-2.642, 11.822, 22.211]]}, "structure_relaxed_in_r2scan": {"lattice_angstrom": [[6.256, 3.612, 0.0], [-6.256, 10.835, 0.0], [-1.722, 4.9, 38.049]], "species": ["Si", "Si", "Si", "Si", "Si", "Si", "Si", "Si", "Ni", "Ni", "Ni", "Ni", "Si", "Si", "Si", "Si", "Si", "Si", "Si", "Si", "Ni", "Ni", "Ni", "Ni", "Ni", "S", "S", "S", "S", "S", "S", "S", "Cd", "Cd", "Cd", "Cd", "Cd", "Cd", "S", "S", "S", "S", "S", "S", "Cd", "Cd", "Cd", "Cd", "Cd", "Cd", "S", "S", "S", "S", "S", "S", "Cd", "Cd", "Cd", "Cd", "Cd", "Cd", "S", "S", "S", "S", "S", "S", "Cd", "Cd", "Cd", "Cd", "Cd", "Cd", "S", "S", "S", "S", "S", "S", "Cd", "Cd", "Cd", "Cd", "Cd", "Cd", "S", "S", "S", "S", "S", "S", "Cd", "Cd", "Cd", "Cd", "Cd", "Cd", "S", "S", "S", "S", "S", "S", "Cd", "Cd", "Cd", "Cd", "Cd", "S", "S", "S", "S", "S", "S", "Ni", "Ni", "Ni", "Ni", "Si", "Si", "Si", "Si", "Si", "Si", "Si", "Si", "Ni", "Ni", "Ni", "Ni", "Si", "Si", "Si", "Si", "Si", "Si", "Si", "Si", "Ni", "Ni", "Ni", "Ni", "Si", "Si", "Si", "Si", "Si", "Si", "Si", "Si", "Ni", "Ni", "Ni", "Ni", "Si", "Si", "Si", "Si", "Si", "Si", "Si", "Si", "Ni", "Ni", "Ni", "Ni", "Si", "Si", "Si", "Si", "Si", "Si", "Si", "Si", "Ni", "Ni", "Ni", "Ni"], "cartesian_positions_angstrom": [[0.253, 4.958, -15.489], [-4.466, 9.417, -15.436], [-1.36, 11.214, -15.38], [3.373, 6.719, -15.37], [-2.174, 5.455, -14.513], [-3.764, 11.755, -14.399], [0.949, 7.313, -14.427], [-0.656, 13.59, -14.369], [-0.971, 3.581, -14.254], [0.574, 11.588, -14.196], [2.059, 5.321, -14.162], [-2.662, 9.771, -14.077], [-1.561, 7.807, -13.736], [0.05, 1.664, -13.713], [1.679, 9.653, -13.702], [3.103, 3.396, -13.621], [-0.866, 10.401, -12.828], [3.88, 6.004, -12.852], [0.43, 4.613, -12.683], [-4.297, 9.028, -12.563], [4.944, 3.978, -12.455], [0.295, 8.254, -12.476], [1.919, 1.867, -12.465], [-2.643, 6.208, -12.476], [-0.38, 12.571, -12.247], [-0.495, 6.339, -11.559], [3.133, 7.468, -11.409], [-5.308, 10.726, -11.393], [-2.341, 13.122, -11.385], [-3.386, 7.818, -11.082], [0.786, 3.249, -11.066], [-0.366, 9.829, -10.835], [4.2, 7.268, -9.07], [2.172, 3.645, -8.933], [-2.056, 10.703, -8.896], [-6.178, 10.871, -8.862], [1.916, 10.786, -8.81], [-0.056, 7.17, -8.889], [4.226, 4.865, -8.126], [-4.066, 12.04, -8.068], [2.039, 8.378, -8.068], [-0.077, 12.096, -8.024], [-0.009, 4.779, -8.03], [-2.131, 8.332, -7.986], [0.0, 12.039, -5.5], [-4.17, 12.039, -5.5], [2.085, 8.427, -5.5], [-2.085, 8.427, -5.5], [4.17, 4.816, -5.5], [0.0, 4.816, -5.5], [2.085, 10.835, -4.666], [-2.085, 10.835, -4.666], [4.17, 7.223, -4.666], [0.0, 7.223, -4.666], [0.0, 0.0, -4.666], [2.085, 3.612, -4.666], [2.085, 10.835, -2.112], [-2.085, 10.835, -2.112], [4.17, 7.223, -2.112], [0.0, 7.223, -2.112], [0.0, 0.0, -2.112], [2.085, 3.612, -2.112], [0.0, 12.039, -1.277], [-4.17, 12.039, -1.277], [2.085, 8.427, -1.277], [-2.085, 8.427, -1.277], [4.17, 4.816, -1.277], [0.0, 4.816, -1.277], [0.0, 12.039, 1.277], [-4.17, 12.039, 1.277], [2.085, 8.427, 1.277], [-2.085, 8.427, 1.277], [4.17, 4.816, 1.277], [0.0, 4.816, 1.277], [2.085, 10.835, 2.112], [-2.085, 10.835, 2.112], [4.17, 7.223, 2.112], [0.0, 7.223, 2.112], [0.0, 0.0, 2.112], [2.085, 3.612, 2.112], [2.085, 10.835, 4.666], [-2.085, 10.835, 4.666], [4.17, 7.223, 4.666], [0.0, 7.223, 4.666], [0.0, 0.0, 4.666], [2.085, 3.612, 4.666], [0.0, 12.039, 5.5], [-4.17, 12.039, 5.5], [2.085, 8.427, 5.5], [-2.085, 8.427, 5.5], [4.17, 4.816, 5.5], [0.0, 4.816, 5.5], [2.169, 8.59, 8.03], [0.1, 11.881, 8.048], [-2.262, 8.368, 8.044], [-4.159, 12.012, 8.046], [-0.092, 4.803, 8.057], [4.128, 4.935, 8.06], [-0.057, 14.389, 8.627], [0.016, 7.282, 8.692], [2.045, 3.63, 8.752], [-2.085, 10.78, 8.857], [2.08, 10.821, 9.129], [4.138, 7.283, 9.174], [0.569, 7.508, 11.046], [6.05, 3.57, 11.102], [2.159, 3.592, 11.273], [-2.297, 10.599, 11.351], [-1.962, 3.778, 11.792], [1.855, 1.176, 11.879], [4.147, 4.78, 12.163], [0.407, 5.26, 12.207], [-0.501, 12.156, 12.298], [0.834, 9.256, 12.745], [-2.774, 8.614, 12.9], [2.68, 9.723, 13.912], [-0.609, 8.035, 13.98], [4.369, 3.487, 13.978], [1.445, 1.275, 14.011], [0.58, 5.912, 14.31], [3.844, 7.761, 14.33], [-3.708, 10.032, 14.371], [-0.785, 12.298, 14.41], [1.365, 8.302, 15.066], [-1.711, 6.451, 15.152], [3.109, 2.056, 15.199], [6.207, 3.768, 15.217], [2.462, 6.383, 15.568], [-0.571, 4.504, 15.684], [-2.06, 10.903, 15.674], [1.035, 12.63, 15.715], [0.648, 2.517, 15.818], [3.695, 4.437, 15.884], [2.144, 10.691, 15.915], [-0.989, 8.925, 16.01], [4.385, 6.709, 16.835], [1.304, 4.907, 16.882], [-3.341, 9.438, 16.895], [-0.214, 11.22, 16.947], [5.559, 4.776, 17.269], [2.478, 2.985, 17.274], [-2.228, 7.423, 17.245], [0.93, 9.228, 17.239], [2.018, 7.259, 17.645], [-1.092, 5.458, 17.674], [0.458, 13.644, 17.645], [-2.649, 11.849, 17.638], [1.182, 1.564, 18.498], [4.318, 3.358, 18.555], [-0.367, 7.84, 18.505], [2.756, 9.648, 18.533], [-3.924, 10.421, 18.943], [-0.796, 12.219, 18.97], [0.754, 5.884, 19.012], [3.862, 7.676, 18.969], [5.026, 5.727, 19.299], [1.904, 3.919, 19.292], [-2.796, 8.43, 19.284], [0.357, 10.244, 19.277], [-2.069, 10.812, 20.237], [1.068, 12.607, 20.244], [2.606, 6.29, 20.289], [-0.53, 4.459, 20.246], [-0.914, 8.822, 20.51], [2.203, 10.628, 20.577], [3.748, 4.323, 20.595], [0.644, 2.495, 20.564], [-4.479, 11.375, 20.992], [-1.355, 13.196, 20.987], [0.197, 6.859, 21.046], [3.311, 8.65, 21.02], [0.91, 9.242, 21.917], [-2.185, 7.435, 21.882], [5.621, 4.713, 21.899], [2.457, 2.935, 21.923], [2.041, 7.264, 22.339], [-1.093, 5.422, 22.283], [0.495, 13.577, 22.227], [-2.629, 11.82, 22.248]]}}, {"contact_face": "(111)", "contact_strains_percent": [-3.4, -3.4], "area_angstrom2": 105.4, "formula": "Cd48Ni45S57Si80", "electron_barrier_eV": 0.97, "hole_barrier_eV": 1.2, "interface_energy_J_per_m2": 0.88, "rough_electron_barrier_at_the_opposite_face_eV": 0.23, "k_mesh": [4, 4, 1], "largest_force_eV_per_angstrom": 0.081, "relaxation_settled": true, "thickest_mixed_layer_angstrom": 0.0, "contact_atoms": 125, "contact_atoms_over_3.6_angstrom_from_the_semiconductors": 95, "structure_from_the_learned_potential": {"lattice_angstrom": [[8.341, 7.223, 0.0], [-10.426, 3.612, 0.0], [-3.147, -0.053, 40.175]], "species": ["Ni", "Ni", "Ni", "Ni", "Ni", "Ni", "Ni", "Ni", "Ni", "Si", "Si", "Si", "Si", "Si", "Si", "Si", "Si", "Si", "Si", "Si", "Si", "Si", "Si", "Si", "Si", "Si", "Ni", "Ni", "Ni", "Ni", "Ni", "Ni", "Ni", "Ni", "Ni", "S", "S", "S", "S", "S", "S", "S", "S", "Cd", "Cd", "Cd", "Cd", "Cd", "Cd", "Cd", "S", "S", "S", "S", "S", "S", "S", "Cd", "Cd", "Cd", "Cd", "Cd", "Cd", "Cd", "S", "S", "S", "S", "S", "S", "S", "Cd", "Cd", "Cd", "Cd", "Cd", "Cd", "Cd", "S", "S", "S", "S", "S", "S", "S", "Cd", "Cd", "Cd", "Cd", "Cd", "Cd", "Cd", "S", "S", "S", "S", "S", "S", "S", "Cd", "Cd", "Cd", "Cd", "Cd", "Cd", "Cd", "S", "S", "S", "S", "S", "S", "S", "Cd", "Cd", "Cd", "Cd", "Cd", "Cd", "Cd", "S", "S", "S", "S", "S", "S", "S", "Cd", "Cd", "Cd", "Cd", "Cd", "Cd", "S", "S", "S", "S", "S", "S", "S", "Si", "Si", "Si", "Si", "Si", "Si", "Si", "Si", "Si", "Ni", "Ni", "Ni", "Ni", "Ni", "Ni", "Ni", "Ni", "Ni", "Si", "Si", "Si", "Si", "Si", "Si", "Si", "Si", "Si", "Si", "Si", "Si", "Si", "Si", "Si", "Si", "Si", "Si", "Ni", "Ni", "Ni", "Ni", "Ni", "Ni", "Ni", "Ni", "Ni", "Si", "Si", "Si", "Si", "Si", "Si", "Si", "Si", "Si", "Si", "Si", "Si", "Si", "Si", "Si", "Si", "Si", "Si", "Ni", "Ni", "Ni", "Ni", "Ni", "Ni", "Ni", "Ni", "Ni", "Si", "Si", "Si", "Si", "Si", "Si", "Si", "Si", "Si", "Si", "Si", "Si", "Si", "Si", "Si", "Si", "Si", "Si"], "cartesian_positions_angstrom": [[-2.244, 1.761, -15.685], [0.564, 4.145, -15.622], [-3.632, 8.975, -15.577], [-9.208, 4.184, -15.587], [-2.911, 5.392, -15.569], [3.341, 6.565, -15.572], [-5.703, 2.989, -15.56], [-6.388, 6.568, -15.566], [-0.128, 7.783, -15.522], [-1.554, 3.684, -14.736], [4.101, 8.602, -14.704], [1.947, 2.555, -14.682], [0.551, 9.813, -14.675], [1.258, 6.15, -14.675], [7.397, 7.45, -14.661], [4.712, 4.973, -14.639], [-4.963, 4.962, -14.63], [-2.19, 7.395, -14.622], [0.502, 4.099, -13.303], [-3.617, 8.987, -13.263], [-9.293, 4.193, -13.27], [-6.374, 6.542, -13.245], [-2.8, 5.341, -13.227], [3.364, 6.658, -13.207], [-5.667, 2.918, -13.191], [0.004, 7.782, -13.082], [-1.518, 3.64, -12.507], [4.147, 8.627, -12.467], [0.553, 9.907, -12.423], [1.325, 6.046, -12.428], [7.464, 7.328, -12.396], [1.953, 2.522, -12.38], [4.728, 4.943, -12.344], [-4.897, 4.976, -12.345], [-2.162, 7.445, -12.335], [-0.183, 2.119, -11.477], [5.329, 7.026, -11.415], [-3.465, 3.284, -11.416], [2.602, 4.508, -11.293], [-4.232, 7.019, -11.284], [-6.882, 4.434, -11.268], [-1.385, 9.548, -11.268], [-0.529, 6.298, -11.163], [-2.115, 3.58, -9.043], [-10.374, 3.629, -8.986], [4.304, 7.238, -8.912], [2.075, 3.683, -8.814], [-6.279, 3.654, -8.816], [-0.011, 7.235, -8.813], [-4.154, 7.209, -8.689], [2.144, 8.415, -8.169], [-1.992, 1.226, -8.086], [-0.065, 4.775, -8.064], [-8.369, 4.879, -8.058], [-4.154, 4.779, -8.045], [4.191, 4.861, -8.038], [-2.077, 8.46, -8.022], [-8.341, 4.816, -5.5], [4.17, 4.816, -5.5], [-4.17, 4.816, -5.5], [-2.085, 8.427, -5.5], [-2.085, 1.204, -5.5], [0.0, 4.816, -5.5], [2.085, 8.427, -5.5], [-6.256, 3.612, -4.666], [-4.17, 7.223, -4.666], [-2.085, 3.612, -4.666], [0.0, 7.223, -4.666], [0.0, 0.0, -4.666], [2.085, 3.612, -4.666], [4.17, 7.223, -4.666], [-6.256, 3.612, -2.112], [-4.17, 7.223, -2.112], [-2.085, 3.612, -2.112], [0.0, 7.223, -2.112], [0.0, 0.0, -2.112], [2.085, 3.612, -2.112], [4.17, 7.223, -2.112], [-8.341, 4.816, -1.277], [4.17, 4.816, -1.277], [-4.17, 4.816, -1.277], [-2.085, 8.427, -1.277], [-2.085, 1.204, -1.277], [0.0, 4.816, -1.277], [2.085, 8.427, -1.277], [-8.341, 4.816, 1.277], [4.17, 4.816, 1.277], [-4.17, 4.816, 1.277], [-2.085, 8.427, 1.277], [-2.085, 1.204, 1.277], [0.0, 4.816, 1.277], [2.085, 8.427, 1.277], [-6.256, 3.612, 2.112], [-4.17, 7.223, 2.112], [-2.085, 3.612, 2.112], [0.0, 7.223, 2.112], [0.0, 0.0, 2.112], [2.085, 3.612, 2.112], [4.17, 7.223, 2.112], [-6.256, 3.612, 4.666], [-4.17, 7.223, 4.666], [-2.085, 3.612, 4.666], [0.0, 7.223, 4.666], [0.0, 0.0, 4.666], [2.085, 3.612, 4.666], [4.17, 7.223, 4.666], [-8.341, 4.816, 5.5], [4.17, 4.816, 5.5], [-4.17, 4.816, 5.5], [-2.085, 8.427, 5.5], [-2.085, 1.204, 5.5], [0.0, 4.816, 5.5], [2.085, 8.427, 5.5], [-0.015, 4.777, 7.998], [-1.993, 1.066, 8.025], [-8.376, 4.642, 8.034], [-2.122, 8.506, 8.039], [-4.299, 4.929, 8.073], [4.133, 4.805, 8.075], [2.245, 8.483, 8.103], [-2.168, 3.594, 8.639], [0.058, 7.229, 8.641], [2.005, 3.506, 8.789], [-2.077, 10.8, 8.98], [-4.182, 7.323, 9.0], [4.266, 7.168, 9.009], [-6.248, 3.635, 9.166], [-2.316, 3.687, 11.079], [0.209, 7.031, 11.082], [1.212, 2.812, 11.084], [4.957, 6.814, 11.531], [-3.973, 8.027, 11.54], [-6.197, 4.089, 11.736], [-0.298, 4.673, 12.097], [-0.119, 0.959, 12.09], [-3.926, 5.527, 12.113], [-1.443, 8.536, 12.125], [3.432, 3.13, 12.165], [-3.769, 2.05, 12.177], [2.412, 6.698, 12.184], [0.174, 0.978, 14.152], [5.698, 5.719, 14.134], [-1.253, 8.165, 14.207], [-6.772, 3.329, 14.21], [3.012, 3.294, 14.23], [2.232, 6.932, 14.253], [-3.962, 5.667, 14.254], [-0.491, 4.542, 14.252], [-3.325, 2.112, 14.264], [-3.33, 7.723, 15.145], [6.417, 7.723, 15.143], [0.912, 2.937, 15.164], [0.139, 6.578, 15.174], [-0.548, 10.186, 15.166], [-2.563, 4.085, 15.19], [3.649, 5.32, 15.184], [2.926, 8.917, 15.228], [-6.025, 5.32, 15.247], [-2.623, 9.736, 15.808], [-8.128, 4.931, 15.84], [-1.929, 6.128, 15.842], [1.556, 4.961, 15.841], [4.341, 7.323, 15.848], [0.836, 8.58, 15.853], [-1.172, 2.484, 15.846], [-4.672, 3.691, 15.862], [-5.391, 7.34, 15.87], [-3.3, 7.733, 17.413], [6.432, 7.727, 17.408], [0.888, 2.922, 17.414], [0.167, 6.544, 17.425], [-0.532, 10.153, 17.42], [-2.587, 4.113, 17.434], [3.656, 5.321, 17.434], [2.951, 8.927, 17.46], [-6.062, 5.329, 17.468], [1.563, 4.931, 18.279], [-1.914, 6.13, 18.297], [-1.197, 2.505, 18.281], [-5.378, 7.338, 18.316], [-4.677, 3.714, 18.303], [4.351, 7.324, 18.296], [-8.162, 4.928, 18.29], [0.856, 8.546, 18.304], [-2.61, 9.736, 18.285], [5.742, 5.726, 19.096], [2.256, 6.933, 19.073], [2.958, 3.324, 19.081], [-1.222, 8.136, 19.092], [-0.516, 4.52, 19.072], [0.183, 0.903, 19.081], [-3.989, 5.727, 19.093], [-3.284, 2.106, 19.069], [-6.772, 3.324, 19.08], [1.571, 4.92, 20.595], [-1.901, 6.13, 20.615], [-1.2, 2.51, 20.594], [-5.371, 7.333, 20.624], [-4.681, 3.722, 20.611], [4.354, 7.32, 20.607], [-8.163, 4.925, 20.603], [0.868, 8.538, 20.613], [-2.601, 9.733, 20.613], [-0.508, 4.515, 21.425], [-3.985, 5.727, 21.453], [-3.288, 2.109, 21.404], [2.959, 3.317, 21.428], [-6.775, 3.329, 21.428], [2.261, 6.919, 21.415], [0.179, 0.907, 21.437], [-1.211, 8.134, 21.462], [5.742, 5.723, 21.461], [3.653, 5.319, 22.279], [0.182, 6.521, 22.278], [0.884, 2.911, 22.282], [-3.291, 7.732, 22.313], [-2.591, 4.112, 22.255], [6.436, 7.73, 22.273], [-6.071, 5.331, 22.282], [2.958, 8.932, 22.224], [-0.514, 10.144, 22.287], [-0.497, 4.511, 23.776], [-3.97, 5.715, 23.815], [-3.308, 2.101, 23.75], [2.972, 3.311, 23.784], [-6.768, 3.329, 23.782], [2.268, 6.921, 23.77], [0.173, 0.902, 23.791], [-1.184, 8.138, 23.832], [5.736, 5.724, 23.83]]}, "structure_relaxed_in_r2scan": {"lattice_angstrom": [[8.341, 7.223, 0.0], [-10.426, 3.612, 0.0], [-3.15, -0.048, 40.166]], "species": ["Ni", "Ni", "Ni", "Ni", "Ni", "Ni", "Ni", "Ni", "Ni", "Si", "Si", "Si", "Si", "Si", "Si", "Si", "Si", "Si", "Si", "Si", "Si", "Si", "Si", "Si", "Si", "Si", "Ni", "Ni", "Ni", "Ni", "Ni", "Ni", "Ni", "Ni", "Ni", "S", "S", "S", "S", "S", "S", "S", "S", "Cd", "Cd", "Cd", "Cd", "Cd", "Cd", "Cd", "S", "S", "S", "S", "S", "S", "S", "Cd", "Cd", "Cd", "Cd", "Cd", "Cd", "Cd", "S", "S", "S", "S", "S", "S", "S", "Cd", "Cd", "Cd", "Cd", "Cd", "Cd", "Cd", "S", "S", "S", "S", "S", "S", "S", "Cd", "Cd", "Cd", "Cd", "Cd", "Cd", "Cd", "S", "S", "S", "S", "S", "S", "S", "Cd", "Cd", "Cd", "Cd", "Cd", "Cd", "Cd", "S", "S", "S", "S", "S", "S", "S", "Cd", "Cd", "Cd", "Cd", "Cd", "Cd", "Cd", "S", "S", "S", "S", "S", "S", "S", "Cd", "Cd", "Cd", "Cd", "Cd", "Cd", "S", "S", "S", "S", "S", "S", "S", "Si", "Si", "Si", "Si", "Si", "Si", "Si", "Si", "Si", "Ni", "Ni", "Ni", "Ni", "Ni", "Ni", "Ni", "Ni", "Ni", "Si", "Si", "Si", "Si", "Si", "Si", "Si", "Si", "Si", "Si", "Si", "Si", "Si", "Si", "Si", "Si", "Si", "Si", "Ni", "Ni", "Ni", "Ni", "Ni", "Ni", "Ni", "Ni", "Ni", "Si", "Si", "Si", "Si", "Si", "Si", "Si", "Si", "Si", "Si", "Si", "Si", "Si", "Si", "Si", "Si", "Si", "Si", "Ni", "Ni", "Ni", "Ni", "Ni", "Ni", "Ni", "Ni", "Ni", "Si", "Si", "Si", "Si", "Si", "Si", "Si", "Si", "Si", "Si", "Si", "Si", "Si", "Si", "Si", "Si", "Si", "Si"], "cartesian_positions_angstrom": [[-2.248, 1.763, -15.674], [0.575, 4.134, -15.632], [-3.637, 8.96, -15.569], [-9.216, 4.183, -15.594], [-2.909, 5.402, -15.564], [3.347, 6.567, -15.56], [-5.71, 3.0, -15.544], [-6.384, 6.565, -15.555], [-0.126, 7.775, -15.496], [-1.548, 3.696, -14.754], [4.089, 8.612, -14.705], [1.95, 2.544, -14.689], [0.541, 9.814, -14.68], [1.265, 6.137, -14.687], [7.405, 7.436, -14.68], [4.704, 4.973, -14.639], [-4.964, 4.969, -14.628], [-2.194, 7.396, -14.62], [0.504, 4.112, -13.302], [-3.612, 8.985, -13.263], [-9.285, 4.18, -13.277], [-6.373, 6.549, -13.229], [-2.808, 5.354, -13.222], [3.37, 6.684, -13.176], [-5.683, 2.926, -13.172], [0.018, 7.775, -13.07], [-1.527, 3.622, -12.53], [4.183, 8.665, -12.47], [0.526, 9.9, -12.42], [1.336, 6.033, -12.434], [7.463, 7.329, -12.404], [1.954, 2.521, -12.388], [4.743, 4.945, -12.337], [-4.901, 4.99, -12.328], [-2.168, 7.46, -12.323], [-0.162, 2.116, -11.493], [5.314, 7.029, -11.414], [-3.462, 3.328, -11.387], [2.62, 4.488, -11.298], [-4.235, 7.038, -11.284], [-6.879, 4.428, -11.272], [-1.404, 9.53, -11.275], [-0.55, 6.276, -11.182], [-2.125, 3.586, -9.032], [-10.371, 3.616, -8.988], [4.288, 7.236, -8.937], [2.068, 3.681, -8.848], [-6.278, 3.648, -8.85], [-0.007, 7.24, -8.865], [-4.162, 7.215, -8.717], [2.138, 8.416, -8.165], [-1.998, 1.219, -8.082], [-0.07, 4.78, -8.058], [-8.37, 4.879, -8.049], [-4.168, 4.785, -8.028], [4.184, 4.864, -8.026], [-2.076, 8.451, -8.012], [-8.341, 4.816, -5.5], [4.17, 4.816, -5.5], [-4.17, 4.816, -5.5], [-2.085, 8.427, -5.5], [-2.085, 1.204, -5.5], [0.0, 4.816, -5.5], [2.085, 8.427, -5.5], [-6.256, 3.612, -4.666], [-4.17, 7.223, -4.666], [-2.085, 3.612, -4.666], [0.0, 7.223, -4.666], [0.0, 0.0, -4.666], [2.085, 3.612, -4.666], [4.17, 7.223, -4.666], [-6.256, 3.612, -2.112], [-4.17, 7.223, -2.112], [-2.085, 3.612, -2.112], [0.0, 7.223, -2.112], [0.0, 0.0, -2.112], [2.085, 3.612, -2.112], [4.17, 7.223, -2.112], [-8.341, 4.816, -1.277], [4.17, 4.816, -1.277], [-4.17, 4.816, -1.277], [-2.085, 8.427, -1.277], [-2.085, 1.204, -1.277], [0.0, 4.816, -1.277], [2.085, 8.427, -1.277], [-8.341, 4.816, 1.277], [4.17, 4.816, 1.277], [-4.17, 4.816, 1.277], [-2.085, 8.427, 1.277], [-2.085, 1.204, 1.277], [0.0, 4.816, 1.277], [2.085, 8.427, 1.277], [-6.256, 3.612, 2.112], [-4.17, 7.223, 2.112], [-2.085, 3.612, 2.112], [0.0, 7.223, 2.112], [0.0, 0.0, 2.112], [2.085, 3.612, 2.112], [4.17, 7.223, 2.112], [-6.256, 3.612, 4.666], [-4.17, 7.223, 4.666], [-2.085, 3.612, 4.666], [0.0, 7.223, 4.666], [0.0, 0.0, 4.666], [2.085, 3.612, 4.666], [4.17, 7.223, 4.666], [-8.341, 4.816, 5.5], [4.17, 4.816, 5.5], [-4.17, 4.816, 5.5], [-2.085, 8.427, 5.5], [-2.085, 1.204, 5.5], [0.0, 4.816, 5.5], [2.085, 8.427, 5.5], [-0.013, 4.778, 8.007], [-1.996, 1.07, 8.04], [-8.367, 4.658, 8.042], [-2.116, 8.494, 8.046], [-4.294, 4.911, 8.08], [4.136, 4.809, 8.087], [2.232, 8.493, 8.119], [-2.162, 3.591, 8.649], [0.057, 7.228, 8.654], [2.009, 3.51, 8.796], [-2.066, 10.797, 8.962], [-4.177, 7.304, 8.97], [4.253, 7.182, 8.994], [-6.253, 3.646, 9.175], [-2.333, 3.685, 11.101], [0.204, 7.049, 11.109], [1.218, 2.808, 11.106], [4.976, 6.809, 11.53], [-3.971, 8.047, 11.518], [-6.189, 4.12, 11.77], [-0.299, 4.676, 12.068], [-0.127, 0.954, 12.075], [-3.914, 5.546, 12.103], [-1.437, 8.569, 12.123], [3.441, 3.151, 12.156], [-3.791, 2.046, 12.177], [2.422, 6.71, 12.162], [0.153, 0.974, 14.15], [5.714, 5.722, 14.159], [-1.254, 8.153, 14.202], [-6.78, 3.315, 14.253], [3.001, 3.309, 14.224], [2.237, 6.907, 14.244], [-3.95, 5.674, 14.252], [-0.485, 4.537, 14.224], [-3.315, 2.116, 14.267], [-3.321, 7.723, 15.159], [6.423, 7.723, 15.165], [0.909, 2.933, 15.152], [0.147, 6.563, 15.173], [-0.547, 10.176, 15.174], [-2.55, 4.095, 15.192], [3.664, 5.319, 15.191], [2.938, 8.916, 15.237], [-6.03, 5.323, 15.231], [-2.621, 9.732, 15.824], [-8.131, 4.932, 15.838], [-1.922, 6.13, 15.855], [1.564, 4.954, 15.837], [4.348, 7.32, 15.864], [0.843, 8.568, 15.857], [-1.168, 2.486, 15.855], [-4.664, 3.696, 15.851], [-5.384, 7.34, 15.884], [-3.304, 7.729, 17.413], [6.431, 7.722, 17.412], [0.881, 2.92, 17.395], [0.16, 6.543, 17.417], [-0.542, 10.144, 17.42], [-2.582, 4.115, 17.428], [3.652, 5.32, 17.427], [2.949, 8.923, 17.464], [-6.068, 5.33, 17.458], [1.561, 4.93, 18.286], [-1.913, 6.129, 18.331], [-1.19, 2.503, 18.297], [-5.38, 7.336, 18.34], [-4.672, 3.718, 18.298], [4.356, 7.319, 18.315], [-8.163, 4.926, 18.291], [0.859, 8.546, 18.325], [-2.612, 9.729, 18.322], [5.738, 5.722, 19.112], [2.26, 6.93, 19.07], [2.952, 3.323, 19.079], [-1.218, 8.134, 19.108], [-0.512, 4.519, 19.075], [0.187, 0.901, 19.084], [-3.993, 5.726, 19.098], [-3.282, 2.107, 19.056], [-6.768, 3.329, 19.074], [1.567, 4.921, 20.582], [-1.902, 6.133, 20.629], [-1.205, 2.511, 20.588], [-5.376, 7.332, 20.629], [-4.682, 3.724, 20.604], [4.353, 7.316, 20.607], [-8.173, 4.924, 20.592], [0.864, 8.539, 20.625], [-2.608, 9.727, 20.63], [-0.502, 4.514, 21.437], [-3.988, 5.725, 21.47], [-3.293, 2.109, 21.389], [2.949, 3.314, 21.427], [-6.776, 3.338, 21.428], [2.261, 6.915, 21.418], [0.177, 0.908, 21.448], [-1.209, 8.135, 21.504], [5.736, 5.718, 21.496], [3.642, 5.314, 22.282], [0.188, 6.518, 22.283], [0.879, 2.909, 22.287], [-3.294, 7.728, 22.329], [-2.591, 4.103, 22.242], [6.427, 7.738, 22.263], [-6.078, 5.336, 22.284], [2.955, 8.933, 22.215], [-0.513, 10.154, 22.295], [-0.496, 4.52, 23.774], [-3.966, 5.713, 23.816], [-3.32, 2.102, 23.732], [2.967, 3.311, 23.77], [-6.773, 3.337, 23.781], [2.27, 6.927, 23.768], [0.162, 0.907, 23.787], [-1.184, 8.145, 23.862], [5.729, 5.724, 23.837]]}}, {"contact_face": "(111)", "contact_strains_percent": [-5.2, -5.2], "area_angstrom2": 45.2, "formula": "Cd20Ni20S24Si35", "electron_barrier_eV": 1.59, "hole_barrier_eV": 0.58, "interface_energy_J_per_m2": 0.65, "rough_electron_barrier_at_the_opposite_face_eV": -0.13, "k_mesh": [4, 4, 1], "largest_force_eV_per_angstrom": 0.06, "relaxation_settled": true, "thickest_mixed_layer_angstrom": 0.0, "contact_atoms": 55, "contact_atoms_over_3.6_angstrom_from_the_semiconductors": 41, "structure_from_the_learned_potential": {"lattice_angstrom": [[6.256, 3.612, 0.0], [-6.256, 3.612, 0.0], [1.028, -3.03, 40.51]], "species": ["Ni", "Ni", "Ni", "Ni", "Si", "Si", "Si", "Si", "Si", "Si", "Si", "Ni", "Ni", "Ni", "Ni", "S", "S", "S", "Cd", "Cd", "Cd", "S", "S", "S", "Cd", "Cd", "Cd", "S", "S", "S", "Cd", "Cd", "Cd", "S", "S", "S", "Cd", "Cd", "Cd", "S", "S", "S", "Cd", "Cd", "Cd", "S", "S", "S", "Cd", "Cd", "Cd", "S", "S", "S", "Cd", "Cd", "S", "S", "S", "Si", "Si", "Si", "Si", "Ni", "Ni", "Ni", "Ni", "Si", "Si", "Si", "Si", "Si", "Si", "Si", "Si", "Ni", "Ni", "Ni", "Ni", "Si", "Si", "Si", "Si", "Si", "Si", "Si", "Si", "Ni", "Ni", "Ni", "Ni", "Si", "Si", "Si", "Si", "Si", "Si", "Si", "Si"], "cartesian_positions_angstrom": [[-4.164, 4.821, -15.555], [-1.046, 3.028, -15.458], [2.08, 4.808, -15.461], [-1.025, 6.63, -15.462], [0.09, 1.227, -14.556], [-3.18, 3.079, -14.555], [3.105, 2.937, -14.557], [0.003, 4.822, -14.49], [-1.1, 2.967, -13.093], [2.16, 4.788, -13.093], [5.209, 3.091, -13.096], [3.116, 2.909, -12.323], [0.1, 1.245, -12.319], [-3.203, 3.079, -12.318], [0.004, 4.819, -12.24], [-5.241, 3.083, -11.278], [-2.125, 4.758, -11.278], [1.124, 3.003, -11.28], [0.05, 7.208, -8.865], [2.05, 3.58, -8.862], [-2.09, 3.666, -8.862], [4.173, 4.819, -8.2], [0.004, 4.818, -8.034], [-4.168, 4.816, -8.017], [-4.17, 4.816, -5.5], [-2.085, 1.204, -5.5], [0.0, 4.816, -5.5], [-2.085, 3.612, -4.666], [0.0, 0.0, -4.666], [2.085, 3.612, -4.666], [-2.085, 3.612, -2.112], [0.0, 0.0, -2.112], [2.085, 3.612, -2.112], [-4.17, 4.816, -1.277], [-2.085, 1.204, -1.277], [0.0, 4.816, -1.277], [-4.17, 4.816, 1.277], [-2.085, 1.204, 1.277], [0.0, 4.816, 1.277], [-2.085, 3.612, 2.112], [0.0, 0.0, 2.112], [2.085, 3.612, 2.112], [-2.085, 3.612, 4.666], [0.0, 0.0, 4.666], [2.085, 3.612, 4.666], [-4.17, 4.816, 5.5], [-2.085, 1.204, 5.5], [0.0, 4.816, 5.5], [0.123, 4.722, 8.061], [4.021, 4.74, 8.062], [2.09, 1.356, 8.064], [-0.007, 7.218, 8.729], [-2.092, 3.606, 8.796], [2.078, 3.607, 9.125], [-0.009, 7.21, 11.169], [-2.096, 3.599, 11.251], [-1.715, 1.381, 12.426], [-4.207, 4.38, 12.43], [-0.363, 5.039, 12.429], [-0.968, 5.397, 14.438], [-1.12, 1.729, 14.441], [-4.218, 3.69, 14.442], [2.07, 3.61, 14.635], [-3.042, 5.453, 15.439], [-0.034, 3.499, 15.44], [-3.229, 1.871, 15.448], [6.238, 3.604, 15.476], [-2.1, 3.609, 16.186], [1.1, 1.766, 16.214], [0.959, 5.364, 16.219], [4.146, 3.689, 16.219], [-3.105, 5.415, 17.724], [3.09, 5.44, 17.73], [-0.031, 3.572, 17.725], [6.24, 3.602, 17.742], [-2.101, 3.606, 18.663], [1.05, 1.789, 18.621], [1.005, 5.393, 18.634], [4.15, 3.628, 18.633], [2.069, 3.601, 19.474], [-1.07, 5.418, 19.49], [-1.043, 1.805, 19.474], [-4.188, 3.59, 19.475], [-2.097, 3.606, 20.983], [1.037, 1.793, 20.954], [1.02, 5.401, 20.968], [4.16, 3.606, 20.968], [-4.193, 3.6, 21.824], [-1.043, 1.797, 21.823], [-1.059, 5.412, 21.861], [2.07, 3.593, 21.822], [-0.008, 3.604, 22.722], [3.11, 1.788, 22.722], [3.118, 5.404, 22.681], [6.241, 3.604, 22.727], [-4.191, 3.596, 24.196], [-1.045, 1.801, 24.195], [-1.054, 5.406, 24.26], [2.079, 3.589, 24.194]]}, "structure_relaxed_in_r2scan": {"lattice_angstrom": [[6.256, 3.612, 0.0], [-6.256, 3.612, 0.0], [1.018, -3.024, 40.488]], "species": ["Ni", "Ni", "Ni", "Ni", "Si", "Si", "Si", "Si", "Si", "Si", "Si", "Ni", "Ni", "Ni", "Ni", "S", "S", "S", "Cd", "Cd", "Cd", "S", "S", "S", "Cd", "Cd", "Cd", "S", "S", "S", "Cd", "Cd", "Cd", "S", "S", "S", "Cd", "Cd", "Cd", "S", "S", "S", "Cd", "Cd", "Cd", "S", "S", "S", "Cd", "Cd", "Cd", "S", "S", "S", "Cd", "Cd", "S", "S", "S", "Si", "Si", "Si", "Si", "Ni", "Ni", "Ni", "Ni", "Si", "Si", "Si", "Si", "Si", "Si", "Si", "Si", "Ni", "Ni", "Ni", "Ni", "Si", "Si", "Si", "Si", "Si", "Si", "Si", "Si", "Ni", "Ni", "Ni", "Ni", "Si", "Si", "Si", "Si", "Si", "Si", "Si", "Si"], "cartesian_positions_angstrom": [[-4.165, 4.821, -15.517], [-1.046, 3.03, -15.44], [2.082, 4.805, -15.449], [-1.02, 6.636, -15.447], [0.074, 1.231, -14.569], [-3.17, 3.063, -14.569], [3.12, 2.95, -14.571], [0.006, 4.824, -14.509], [-1.104, 2.976, -13.092], [2.161, 4.786, -13.096], [5.212, 3.093, -13.097], [3.107, 2.895, -12.322], [0.118, 1.252, -12.323], [-3.221, 3.092, -12.319], [0.004, 4.824, -12.245], [-5.258, 3.084, -11.276], [-2.118, 4.744, -11.28], [1.127, 3.024, -11.282], [0.043, 7.211, -8.878], [2.061, 3.586, -8.88], [-2.087, 3.654, -8.884], [4.175, 4.82, -8.186], [0.007, 4.817, -8.029], [-4.165, 4.818, -8.016], [-4.17, 4.816, -5.5], [-2.085, 1.204, -5.5], [0.0, 4.816, -5.5], [-2.085, 3.612, -4.666], [0.0, 0.0, -4.666], [2.085, 3.612, -4.666], [-2.085, 3.612, -2.112], [0.0, 0.0, -2.112], [2.085, 3.612, -2.112], [-4.17, 4.816, -1.277], [-2.085, 1.204, -1.277], [0.0, 4.816, -1.277], [-4.17, 4.816, 1.277], [-2.085, 1.204, 1.277], [0.0, 4.816, 1.277], [-2.085, 3.612, 2.112], [0.0, 0.0, 2.112], [2.085, 3.612, 2.112], [-2.085, 3.612, 4.666], [0.0, 0.0, 4.666], [2.085, 3.612, 4.666], [-4.17, 4.816, 5.5], [-2.085, 1.204, 5.5], [0.0, 4.816, 5.5], [0.116, 4.728, 8.07], [4.028, 4.747, 8.067], [2.09, 1.35, 8.07], [-0.008, 7.221, 8.726], [-2.092, 3.606, 8.798], [2.078, 3.608, 9.123], [-0.015, 7.217, 11.183], [-2.102, 3.598, 11.272], [-1.761, 1.355, 12.423], [-4.213, 4.423, 12.425], [-0.315, 5.014, 12.395], [-0.941, 5.396, 14.404], [-1.086, 1.72, 14.423], [-4.199, 3.676, 14.431], [2.094, 3.613, 14.643], [-3.044, 5.44, 15.439], [-0.011, 3.518, 15.446], [-3.192, 1.858, 15.468], [6.253, 3.592, 15.456], [-2.088, 3.61, 16.198], [1.094, 1.754, 16.215], [0.974, 5.373, 16.225], [4.167, 3.673, 16.229], [-3.101, 5.422, 17.715], [3.097, 5.44, 17.738], [-0.023, 3.565, 17.719], [6.246, 3.597, 17.722], [-2.101, 3.614, 18.68], [1.051, 1.781, 18.632], [0.997, 5.385, 18.657], [4.154, 3.63, 18.662], [2.063, 3.596, 19.472], [-1.078, 5.422, 19.497], [-1.043, 1.813, 19.47], [-4.195, 3.583, 19.467], [-2.112, 3.612, 20.979], [1.024, 1.792, 20.939], [1.005, 5.396, 20.969], [4.147, 3.614, 20.97], [-4.206, 3.598, 21.83], [-1.05, 1.806, 21.831], [-1.072, 5.418, 21.893], [2.061, 3.591, 21.836], [-0.017, 3.607, 22.718], [3.095, 1.785, 22.718], [3.111, 5.407, 22.676], [6.23, 3.615, 22.723], [-4.203, 3.598, 24.181], [-1.056, 1.81, 24.185], [-1.062, 5.414, 24.25], [2.071, 3.596, 24.181]]}}], "notes_on_the_results": {"notes": ["in cells 1, 2, 3 and 4 the two interfaces together are rich in the semiconductor's anions, as the search could choose among a face's endings and add atoms; a real contact with fewer to draw on could have another barrier", "the search could add or remove atoms at the chemical potentials given, as if from a reservoir, and the interface energy includes what that gained; had the two crystals been their only source, with pure elements left over, the same cells would give 1.57 J/m², or less if those elements reacted in turn", "the calculated gap is 0.2 to 0.4 eV narrower than the measured one"]}, "run_times": ["structure search with the learned potential PET-MAD, 5 runs (99 to 230 atoms): 700 to 1,524 s each on 16 vCPUs (AMD EPYC).", "r²SCAN relaxation in our DFT code, 4 runs (99 to 230 atoms): 74 to 490 s each on 16 vCPUs (AMD EPYC).", "r²SCAN single point in our DFT code (179 atoms): 4,612 s on 16 vCPUs (AMD EPYC).", "r²SCAN single point in our DFT code, 2 runs (99 to 179 atoms): 135 to 201 s each on 16 vCPUs (AMD EPYC).", "r²SCAN single point in our DFT code (230 atoms): 391 s on 60 vCPUs (Intel Xeon)."]}